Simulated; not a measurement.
{"fragment": "Al(N(CH3)2)Cl", "formula": "AlC2H6NCl", "face": "IrAl(110)", "about": "Part of a network of reactions for the thermal atomic layer deposition of IrAl on itself. The slab was cut from the crystal at rev-vdW-DF2's lattice (a = 3.006 Å), and is 6.5 Å thick, with its lowest 50% of atoms held and Al and Ir outermost. In rev-vdW-DF2 it had the lowest surface energy, by only 1 to 3%, of 8 endings of 5 low-index faces that aren't polar, each in its smallest cell, at chemical potentials midway between those of the film's equilibria with its two neighbouring solids. In rev-vdW-DF2's tests of this slab with Cl, CO and an adatom, a finer k-mesh than the energies' moved an energy of adsorption by up to 0.04 eV (2.2%), a wider cell (where the site was the same) by 0.02 eV (1.0%), and more held layers by 0.08 eV (4.1%), where the percentages are of those energies' mean size.", "method": "Plane-wave PAW DFT. rev-vdW-DF2 made the structures and vibrations, from starts that learned potentials proposed, and r²SCAN+rVV10, optB88-vdW and RPBE are single points on those structures. optB88-vdW is close kin to rev-vdW-DF2, so their agreement shows little, and RPBE has no dispersion, so it binds large fragments too weakly. A star marks what is adsorbed. Each fragment is alone in its cell on a clean face, where a film that grows is crowded and rough. Energies are electronic, with no zero-point energy unless they say so. The slab is Al32Ir32, with its lowest 32 atoms held, in a cell of 1.02 nm² by 22.5 Å, with a dipole correction. Its k-mesh is 2×2 shifted for structures and 3×3 for energies, which are extrapolated from a Gaussian smearing of 0.2 eV. Each energy had a search for lower electronic states. rev-vdW-DF2's also tested for a magnet, and the other methods have spin only where it found one. Free molecules and solids were relaxed in rev-vdW-DF2 too, in cells and meshes of their own, and each method has one cutoff for them and the slab. Atoms count as bonded within 1.22 times the sum of their covalent radii plus 0.1 Å, and hollows of different stacking aren't told apart. Wavenumbers are with the slab held still, so by the reduced mass the stretch of a bond to one of its atoms is too low, by up to about half where that atom is much the lighter.", "search": "The learned potential PET-MAD relaxed 112 starts, which were made by docking it at random sites. It then tried 96 changes to the lowest. Another learned potential relaxed 144 more starts. DFT relaxed 2 of the proposed structures.", "known_errors": ["Against 9 binding energies of H, O and small molecules on Ru, Rh and Ir, derived from measurements, the mean absolute error was 0.33 eV (29% of the mean size) in rev-vdW-DF2, 0.49 (43%) in r²SCAN+rVV10, 0.33 (29%) in optB88-vdW and 0.29 (25%) in RPBE. In rev-vdW-DF2, all of them were too strong. RPBE's error is mostly that of NH₃ and two alkanes, which it binds too weakly or not at all. In rev-vdW-DF2, 7 differences between them of over 0.2 eV (0.61 on average) were 25% off, and 100% had the right sign. So rev-vdW-DF2 missed our pass mark (0.2 eV and 25%, with differences under 50% off and 85% right in sign). Trends between faces are barely tested. No measured case had a halogen, a precursor or a large ligand, or was on Mo or a compound.", "In all 26 whole reactions that were checked against tabulated enthalpies (of metal halides, carbonyls and RuO₄), all four methods put the way from the gaseous precursor to the film too far uphill, by a mean 1.6 to 1.9 eV a molecule (47% to 57% of the mean size). Their spread doesn't show this error, and how it's shared among the steps is unknown.", "A random 75 early fragments were searched again, about three times as hard and from another seed. In rev-vdW-DF2 that found a state over 0.1 eV lower (3% of a mean formation energy) in 6 of them, by at most 0.8 eV. The larger ones among them had had about 50 to 65 starts on PET-MAD, where later ones have 112."], "first_starts_that_became_something_else_on_PET-MAD": {"Al(N(CH3)2)* + Cl*": 10}, "formation_energy_eV": {"reaction": "Al(solid) + 2 CH4(g) + NH3(g) + HCl(g) → Al(N(CH3)2)Cl* + 3 H2(g)", "rev-vdW-DF2": -2.08, "r²SCAN+rVV10": -2.08, "optB88-vdW": -2.35, "RPBE": -0.64, "range": "1.71 eV, 96% of their mean size (0.27 eV without RPBE)", "signs": "agree"}, "in_rev-vdW-DF2": {"bonded": "Al to 2 Al and 2 Ir; N to 1 Al", "bonds_to_the_slab_Å": {"Al1–Ir(s)": [2.54, 2.54], "Al1–Al(s)": [2.69, 2.95], "N6–Al(s)": [2.03]}, "own_bonds_Å": {"Al1–N6": 1.93, "C2–N6": 1.48, "N6–C7": 1.48, "Al1–Cl11": 2.13}, "bader_charge_e": 0.47, "bader_charges_e": {"Al1": 2.15, "C2": 0.29, "N6": -1.5, "C7": 0.29, "Cl11": -0.82}, "work_function_eV": {"clean": 5.22, "with_it": 5.05}, "d_band_centre_of_the_bonded_atoms_when_clean_eV": -1.69, "largest_move_of_a_slab_atom_Å": 0.4, "poses_and_their_eV_above_it_on_the_structures_mesh": [["Al to 2 Al and 2 Ir; N to 1 Al", 0.0], ["Al to 2 Al and 2 Ir; N to 1 Ir", 0.44]], "structure_Å": "Al1 0.00 0.00 1.87; C2 2.59 -0.36 3.11; H3 2.29 -0.19 4.15; H4 3.53 -0.94 3.10; H5 2.79 0.62 2.65; N6 1.53 -1.08 2.38; C7 1.21 -2.32 3.11; H8 0.95 -2.09 4.16; H9 2.07 -3.01 3.09; H10 0.35 -2.83 2.65; Cl11 -1.04 0.73 3.58; Al(s) -1.81 1.28 -0.07; Al(s) 1.83 -1.30 0.38; Ir(s) -0.88 -1.20 -0.18; Ir(s) 0.84 1.23 -0.18"}, "run_times": ["a search for a fragment's poses with the learned potential PET-MAD (75 atoms): 491 s on 16 vCPUs (AMD EPYC).", "relaxations with a learned potential, and not DFT (75 atoms): 31 s on one shared H100.", "rev-vdW-DF2 relaxation of a slab, 3 runs (64 to 75 atoms): 18 to 87 s each on 16 vCPUs (AMD EPYC, Intel Xeon).", "rev-vdW-DF2 single point on a slab, with a search for lower electronic states, 3 runs (64 to 75 atoms): 18 to 173 s each on 16 vCPUs (AMD EPYC).", "r²SCAN+rVV10 single point on a slab, with a search for lower electronic states, 2 runs (64 to 75 atoms): 67 to 112 s each on 16 vCPUs (AMD EPYC).", "optB88-vdW single point on a slab, with a search for lower electronic states, 2 runs (64 to 75 atoms): 24 to 89 s each on 16 vCPUs (AMD EPYC, Intel Xeon).", "RPBE single point on a slab, with a search for lower electronic states, 2 runs (64 to 75 atoms): 18 to 59 s each on 16 vCPUs (AMD EPYC, Intel Xeon).", "rev-vdW-DF2 force constants of an adsorbate by finite differences in the DFT code, 2 runs (75 atoms): 378 to 522 s each on 16 vCPUs (Intel Xeon)."]}